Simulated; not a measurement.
{"material": "ErGa₂ on ZnO(10-10)", "family": "contacts to zinc oxide and gallium oxide", "design": {"semiconductor": "ZnO", "face": "(10-10)", "contact": "ErGa2"}, "name": "ErGa₂ on ZnO(10-10)", "semiconductor": "ZnO", "semiconductor_face": "(10-10)", "contact": "ErGa2", "contact_structure": "relaxed from COD 1525485", "contact_space_group": "P6/mmm", "spin": "none, so any magnetic order is left out", "terminating_element": null, "segregated_element": null, "method": "Periodic cells of alternating semiconductor and contact, each with two interfaces and its own orientation of the contact, which takes the strain. The learned potential PET-MAD chose each cell's endings and arrangement. Our DFT code then relaxed all but the semiconductor's middle in r²SCAN (PAW, 480 eV). That build's own runs of the bulk crystals set its energies and levels against tables of the crystals' lattices, energies of formation and HSE06 band edges. A barrier joins r²SCAN's Fermi level to the bulk's HSE06 band edges through the electrostatic potential in that middle, with spin–orbit coupling in the valence edge. It and the interface energy are means of the cell's two interfaces. The interface energy is against the bulk semiconductor and the strained contact, whose strain energy is the learned potential's, at the chemical potentials given, which are in the middle of any range that is left free, and against the pure element for any added atoms. That with no reservoir has each cell at the potentials that favour it least, of those that the two crystals allow. A relaxation has settled once its forces are under 0.12 eV/Å and the next step promises under 0.03 eV, or once they are under 0.35 eV/Å and two steps have gained under 0.03 eV.", "check_against_measurements": {"summary": "This method failed its comparison with measurements on such contacts. Against published electron barriers of 28 contacts on ZnO and β-Ga₂O₃, it was 0.57 eV off (root mean square), and 0.28 eV too low on average. The difference between two contacts was 0.75 eV off, which is worse than the 0.25 eV of predicting none, as it makes barriers vary with the metal far more than measured ones do. Compounds and interface energies are unchecked. That comparison came before the search was made to favour stoichiometric faces, and a rerun of most of its cases was still worse than predicting none. The calculated gaps of ZnO and β-Ga₂O₃ are only 2.50 and 4.19 eV, against a measured 3.35 (as quoted in Allen's thesis, University of Canterbury, 2008) and 4.88 (as quoted by Mock et al., Physical Review B 96, 245205, 2017), so hole barriers are probably too low. So these values are this method's, and aren't known to be a real contact's.", "properties": {}}, "notes": ["the 4f electrons of Er are held in the core, as for a trivalent atom", "every interface is clean and at 0 K; the search lets the outer 3 to 4 Å of each crystal mix, which for a reactive metal can take up most or all of the contact, as that may be only 11 Å thick", "the search is short and can miss the lowest arrangement, and the barriers have no image lowering or band bending", "the k-mesh is shifted to leave out the zone's centre, so states at a band's very edge aren't sampled; a negative barrier means that the Fermi level lies in the band, and its size is rough", "VASP supplied the band edges' small steps from the k-mesh to the true extrema, and the spin–orbit shift", "the learned potential was given Y in place of Er", "in choosing the cells, any more or less O than a stoichiometric face has was priced at whichever end of the semiconductor's range of chemical potentials favours it least"], "caution": "Some of these results are doubtful; see the notes after them.", "electron_barrier_eV": -0.3, "hole_barrier_eV": 2.8, "hse06_band_gap_eV": 2.5, "interface_energy_J_per_m2": -1.35, "interface_energy_with_no_reservoir_J_per_m2": 0.0, "values_are": "means over the cells", "cells_without_a_result": 0, "barrier_standard_error_eV": 0.16, "barrier_standard_error_is": "from the 0.27 eV by which such a contact's cells usually scatter", "chemical_potentials_against_the_elements_eV": {"Zn": -1.64, "O": -1.64, "Er": -1.08, "Ga": -0.54}, "cells": [{"contact_face": "(10-10)", "contact_strains_percent": [6.2, -5.3], "area_angstrom2": 67.7, "formula": "Er22Ga32O73Zn71", "electron_barrier_eV": -0.22, "hole_barrier_eV": 2.72, "interface_energy_J_per_m2": -1.16, "k_mesh": [4, 2, 1], "largest_force_eV_per_angstrom": 0.062, "relaxation_settled": true, "thickest_mixed_layer_angstrom": 3.1, "contact_atoms": 54, "contact_atoms_over_3.6_angstrom_from_the_semiconductors": 28, "structure_from_the_learned_potential": {"lattice_angstrom": [[3.239, 5.226, 0.0], [-9.716, 5.226, 0.0], [-0.493, 2.259, 42.276]], "species": ["Ga", "Ga", "Ga", "Ga", "Zn", "Ga", "Ga", "Ga", "Ga", "Er", "Er", "Zn", "Er", "O", "O", "Zn", "O", "Er", "O", "Er", "Zn", "O", "Zn", "O", "Zn", "O", "O", "O", "Zn", "Zn", "O", "Zn", "O", "O", "O", "Zn", "Zn", "Zn", "O", "Zn", "O", "O", "Zn", "Zn", "Zn", "O", "O", "O", "O", "O", "Zn", "Zn", "Zn", "Zn", "Zn", "O", "Zn", "O", "Zn", "O", "Zn", "O", "Zn", "O", "Zn", "O", "Zn", "O", "Zn", "O", "Zn", "O", "Zn", "O", "Zn", "O", "Zn", "O", "Zn", "O", "Zn", "O", "Zn", "O", "Zn", "O", "Zn", "O", "Zn", "O", "Zn", "O", "Zn", "O", "Zn", "O", "Zn", "O", "Zn", "O", "Zn", "O", "Zn", "O", "Zn", "O", "Zn", "O", "Zn", "O", "Zn", "O", "Zn", "O", "Zn", "O", "Zn", "O", "Zn", "Zn", "Zn", "Zn", "O", "O", "O", "O", "O", "Zn", "Zn", "O", "Zn", "O", "O", "Zn", "Zn", "Zn", "O", "Zn", "O", "O", "Zn", "O", "Zn", "Zn", "O", "O", "Zn", "O", "Zn", "O", "Er", "O", "Er", "Zn", "O", "O", "O", "Zn", "Er", "Er", "Er", "Ga", "Zn", "Ga", "Ga", "Ga", "Ga", "Ga", "Ga", "Ga", "Er", "Er", "Er", "Er", "Ga", "Ga", "Ga", "Ga", "Ga", "Ga", "Ga", "Ga", "Er", "Er", "Er", "Er", "Ga", "Ga", "Ga", "Ga", "Ga", "Ga", "Ga", "Ga", "Er", "Er", "Er", "Er"], "cartesian_positions_angstrom": [[-8.355, 4.85, -16.412], [-4.176, 5.998, -16.35], [-3.473, 2.599, -16.243], [0.983, 4.154, -16.047], [-5.242, 7.886, -15.116], [-1.47, 3.374, -15.018], [-7.894, 7.067, -15.203], [-6.177, 5.079, -15.089], [-2.43, 7.566, -14.991], [-0.108, 5.868, -13.784], [-9.58, 5.228, -13.535], [0.539, 3.016, -13.58], [-3.553, 5.148, -13.423], [-5.448, 8.443, -13.228], [1.635, 5.785, -12.341], [-1.628, 2.714, -12.336], [-1.775, 5.851, -12.21], [-6.789, 3.74, -12.181], [-5.204, 5.487, -11.99], [-6.715, 7.174, -11.966], [-4.116, 2.509, -11.938], [-8.079, 5.466, -11.91], [1.606, 5.124, -10.45], [-5.089, 3.134, -10.365], [-1.617, 5.134, -10.364], [1.82, 3.114, -10.378], [-4.871, 8.267, -10.358], [-1.551, 3.159, -10.365], [-4.851, 5.105, -10.075], [-8.243, 5.038, -9.958], [0.01, 5.774, -9.464], [0.103, 2.563, -9.464], [-3.204, 5.695, -9.316], [-6.535, 5.806, -9.306], [-0.131, 0.58, -9.315], [-3.132, 2.511, -9.358], [-3.304, 7.64, -9.231], [-6.466, 7.796, -9.123], [0.02, 3.195, -7.583], [0.003, 5.18, -7.531], [-3.248, 3.159, -7.545], [-3.247, 8.416, -7.47], [-3.22, 5.128, -7.394], [3.194, 5.244, -7.394], [-6.488, 5.165, -7.371], [-6.455, 8.481, -7.373], [-1.598, 5.803, -6.566], [-4.846, 5.817, -6.546], [-8.109, 5.855, -6.54], [1.565, 5.848, -6.544], [-1.593, 2.599, -6.566], [-1.602, 7.775, -6.529], [1.58, 2.611, -6.51], [-4.84, 7.79, -6.461], [-1.612, 5.219, -4.647], [-1.619, 3.238, -4.719], [1.613, 5.236, -4.646], [1.616, 3.254, -4.68], [-4.857, 5.211, -4.628], [-4.857, 3.235, -4.706], [-8.1, 5.236, -4.637], [-4.853, 8.485, -4.66], [-3.239, 2.62, -3.74], [0.0, 5.866, -3.74], [0.0, 2.62, -3.74], [0.0, 0.64, -3.74], [-3.239, 7.846, -3.74], [-3.239, 5.866, -3.74], [-6.478, 7.846, -3.74], [-6.478, 5.866, -3.74], [0.0, 5.233, -1.87], [0.0, 3.253, -1.87], [0.0, 0.008, -1.87], [-6.478, 8.479, -1.87], [-3.239, 5.233, -1.87], [-3.239, 3.253, -1.87], [-6.478, 5.233, -1.87], [-3.239, 8.479, -1.87], [-1.619, 2.62, -0.935], [1.619, 5.866, -0.935], [1.619, 2.62, -0.935], [-8.097, 5.866, -0.935], [-4.858, 2.62, -0.935], [-1.619, 5.866, -0.935], [-4.858, 7.846, -0.935], [-4.858, 5.866, -0.935], [1.619, 5.233, 0.935], [1.619, 3.253, 0.935], [-8.097, 5.233, 0.935], [-4.858, 8.479, 0.935], [-1.619, 5.233, 0.935], [-1.619, 3.253, 0.935], [-4.858, 5.233, 0.935], [-4.858, 3.253, 0.935], [0.0, 2.62, 1.87], [0.0, 0.64, 1.87], [-6.478, 7.846, 1.87], [-6.478, 5.866, 1.87], [-3.239, 2.62, 1.87], [0.0, 5.866, 1.87], [-3.239, 7.846, 1.87], [-3.239, 5.866, 1.87], [0.0, 0.008, 3.74], [-6.478, 8.479, 3.74], [-6.478, 5.233, 3.74], [-3.239, 8.479, 3.74], [0.0, 5.233, 3.74], [0.0, 3.253, 3.74], [-3.239, 5.233, 3.74], [-3.239, 3.253, 3.74], [1.623, 2.596, 4.633], [-8.097, 5.846, 4.707], [-4.85, 7.834, 4.657], [-4.864, 5.852, 4.718], [-1.621, 2.626, 4.637], [1.625, 5.877, 4.65], [-4.867, 2.631, 4.654], [-1.622, 5.875, 4.668], [1.661, 5.17, 6.446], [-1.654, 5.236, 6.501], [-8.08, 5.178, 6.541], [-4.885, 5.227, 6.579], [-4.908, 3.244, 6.55], [-1.611, 3.254, 6.535], [-4.828, 8.429, 6.567], [1.66, 3.202, 6.544], [0.044, 5.866, 7.342], [-3.263, 2.622, 7.362], [0.011, 2.571, 7.375], [-0.018, 0.602, 7.463], [-6.436, 7.754, 7.433], [-3.235, 5.836, 7.509], [-6.519, 5.784, 7.591], [-3.234, 7.823, 7.553], [0.103, 5.176, 9.09], [-6.508, 10.411, 9.275], [-3.344, 3.171, 9.28], [-3.23, 5.171, 9.355], [0.044, 3.192, 9.302], [-6.35, 8.461, 9.317], [-6.562, 5.139, 9.472], [-3.205, 8.362, 9.518], [-1.71, 2.67, 10.069], [-7.951, 7.84, 10.097], [-1.466, 5.588, 10.183], [-4.869, 5.788, 10.24], [-1.564, 7.595, 10.318], [-8.262, 5.876, 10.369], [-4.864, 7.759, 10.41], [1.596, 5.837, 10.47], [-0.154, 4.974, 11.995], [-1.399, 3.132, 11.995], [0.031, 1.396, 12.014], [-4.814, 5.003, 12.086], [1.431, 3.121, 12.018], [-1.1, 7.22, 12.282], [-4.948, 7.987, 12.396], [-7.196, 4.841, 12.859], [-3.078, 7.149, 13.242], [-2.924, 3.077, 13.606], [-6.782, 8.062, 13.62], [1.937, 5.751, 14.457], [-8.486, 5.399, 14.815], [0.261, 3.955, 15.004], [-5.81, 4.192, 14.971], [-1.654, 5.43, 15.072], [-4.704, 8.362, 16.032], [-3.82, 5.019, 16.157], [0.341, 6.487, 16.224], [1.098, 2.11, 16.248], [-2.152, 7.445, 17.414], [-6.306, 6.044, 17.426], [2.633, 4.706, 17.352], [-1.372, 3.529, 17.546], [-3.825, 4.8, 18.655], [-4.643, 8.698, 18.55], [1.018, 2.079, 18.689], [0.268, 5.998, 18.651], [-1.806, 5.548, 19.886], [-5.874, 4.112, 19.834], [-6.664, 8.087, 19.81], [-1.026, 1.586, 19.882], [-3.401, 2.86, 21.075], [-4.252, 6.727, 21.057], [-8.308, 5.396, 21.082], [0.633, 4.172, 21.086], [-1.774, 5.53, 22.358], [-5.829, 4.036, 22.276], [-6.661, 7.96, 22.232], [-1.025, 1.514, 22.304], [0.235, 6.188, 23.647], [-3.806, 4.813, 23.527], [-4.65, 8.696, 23.483], [0.967, 2.289, 23.454], [-1.346, 3.638, 24.885], [-2.12, 7.496, 24.824], [-6.352, 6.023, 24.473], [2.643, 4.751, 24.53]]}, "structure_relaxed_in_r2scan": {"lattice_angstrom": [[3.239, 5.226, 0.0], [-9.716, 5.226, 0.0], [-0.537, 2.303, 42.024]], "species": ["Ga", "Ga", "Ga", "Ga", "Zn", "Ga", "Ga", "Ga", "Ga", "Er", "Er", "Zn", "Er", "O", "O", "Zn", "O", "Er", "O", "Er", "Zn", "O", "Zn", "O", "Zn", "O", "O", "O", "Zn", "Zn", "O", "Zn", "O", "O", "O", "Zn", "Zn", "Zn", "O", "Zn", "O", "O", "Zn", "Zn", "Zn", "O", "O", "O", "O", "O", "Zn", "Zn", "Zn", "Zn", "Zn", "O", "Zn", "O", "Zn", "O", "Zn", "O", "Zn", "O", "Zn", "O", "Zn", "O", "Zn", "O", "Zn", "O", "Zn", "O", "Zn", "O", "Zn", "O", "Zn", "O", "Zn", "O", "Zn", "O", "Zn", "O", "Zn", "O", "Zn", "O", "Zn", "O", "Zn", "O", "Zn", "O", "Zn", "O", "Zn", "O", "Zn", "O", "Zn", "O", "Zn", "O", "Zn", "O", "Zn", "O", "Zn", "O", "Zn", "O", "Zn", "O", "Zn", "O", "Zn", "Zn", "Zn", "Zn", "O", "O", "O", "O", "O", "Zn", "Zn", "O", "Zn", "O", "O", "Zn", "Zn", "Zn", "O", "Zn", "O", "O", "Zn", "O", "Zn", "Zn", "O", "O", "Zn", "O", "Zn", "O", "Er", "O", "Er", "Zn", "O", "O", "O", "Zn", "Er", "Er", "Er", "Ga", "Zn", "Ga", "Ga", "Ga", "Ga", "Ga", "Ga", "Ga", "Er", "Er", "Er", "Er", "Ga", "Ga", "Ga", "Ga", "Ga", "Ga", "Ga", "Ga", "Er", "Er", "Er", "Er", "Ga", "Ga", "Ga", "Ga", "Ga", "Ga", "Ga", "Ga", "Er", "Er", "Er", "Er"], "cartesian_positions_angstrom": [[-8.338, 4.841, -16.323], [-4.055, 6.134, -16.224], [-3.389, 2.314, -16.123], [0.957, 4.192, -15.993], [-5.322, 7.903, -15.045], [-1.473, 3.37, -14.983], [-7.842, 7.026, -15.204], [-6.111, 5.117, -15.08], [-2.375, 7.715, -14.811], [-0.1, 5.748, -13.662], [-9.571, 5.302, -13.484], [0.619, 3.018, -13.61], [-3.537, 5.149, -13.39], [-5.459, 8.542, -13.179], [1.658, 5.824, -12.311], [-1.652, 2.738, -12.38], [-1.767, 5.76, -12.214], [-6.813, 3.843, -12.182], [-5.199, 5.548, -12.006], [-6.684, 7.236, -11.951], [-4.228, 2.528, -12.107], [-8.068, 5.565, -11.903], [1.601, 5.114, -10.454], [-5.124, 3.151, -10.448], [-1.625, 5.117, -10.358], [1.827, 3.112, -10.367], [-4.886, 8.318, -10.381], [-1.565, 3.151, -10.388], [-4.844, 5.107, -10.117], [-8.244, 5.09, -9.974], [0.002, 5.778, -9.472], [0.088, 2.574, -9.488], [-3.216, 5.716, -9.326], [-6.52, 5.822, -9.317], [-0.142, 0.59, -9.314], [-3.178, 2.522, -9.439], [-3.311, 7.665, -9.278], [-6.457, 7.816, -9.117], [0.017, 3.202, -7.583], [0.0, 5.189, -7.554], [-3.261, 3.157, -7.584], [-3.249, 8.42, -7.488], [-3.226, 5.127, -7.426], [3.189, 5.257, -7.407], [-6.486, 5.17, -7.402], [-6.455, 8.494, -7.356], [-1.605, 5.802, -6.57], [-4.848, 5.819, -6.546], [-8.107, 5.861, -6.543], [1.558, 5.856, -6.543], [-1.61, 2.61, -6.592], [-1.605, 7.778, -6.553], [1.575, 2.619, -6.516], [-4.831, 7.794, -6.47], [-1.612, 5.219, -4.667], [-1.621, 3.236, -4.717], [1.612, 5.239, -4.663], [1.615, 3.256, -4.669], [-4.856, 5.208, -4.647], [-4.857, 3.23, -4.706], [-8.1, 5.237, -4.655], [-4.853, 8.485, -4.652], [-3.239, 2.62, -3.74], [0.0, 5.866, -3.74], [0.0, 2.62, -3.74], [0.0, 0.64, -3.74], [-3.239, 7.846, -3.74], [-3.239, 5.866, -3.74], [-6.478, 7.846, -3.74], [-6.478, 5.866, -3.74], [0.0, 5.233, -1.87], [0.0, 3.253, -1.87], [0.0, 0.008, -1.87], [-6.478, 8.479, -1.87], [-3.239, 5.233, -1.87], [-3.239, 3.253, -1.87], [-6.478, 5.233, -1.87], [-3.239, 8.479, -1.87], [-1.619, 2.62, -0.935], [1.619, 5.866, -0.935], [1.619, 2.62, -0.935], [-8.097, 5.866, -0.935], [-4.858, 2.62, -0.935], [-1.619, 5.866, -0.935], [-4.858, 7.846, -0.935], [-4.858, 5.866, -0.935], [1.619, 5.233, 0.935], [1.619, 3.253, 0.935], [-8.097, 5.233, 0.935], [-4.858, 8.479, 0.935], [-1.619, 5.233, 0.935], [-1.619, 3.253, 0.935], [-4.858, 5.233, 0.935], [-4.858, 3.253, 0.935], [0.0, 2.62, 1.87], [0.0, 0.64, 1.87], [-6.478, 7.846, 1.87], [-6.478, 5.866, 1.87], [-3.239, 2.62, 1.87], [0.0, 5.866, 1.87], [-3.239, 7.846, 1.87], [-3.239, 5.866, 1.87], [0.0, 0.008, 3.74], [-6.478, 8.479, 3.74], [-6.478, 5.233, 3.74], [-3.239, 8.479, 3.74], [0.0, 5.233, 3.74], [0.0, 3.253, 3.74], [-3.239, 5.233, 3.74], [-3.239, 3.253, 3.74], [1.625, 2.593, 4.655], [-8.098, 5.84, 4.712], [-4.85, 7.834, 4.681], [-4.864, 5.848, 4.72], [-1.621, 2.627, 4.658], [1.624, 5.874, 4.649], [-4.867, 2.632, 4.674], [-1.62, 5.873, 4.668], [1.662, 5.174, 6.463], [-1.65, 5.241, 6.521], [-8.08, 5.18, 6.574], [-4.888, 5.23, 6.608], [-4.907, 3.242, 6.558], [-1.608, 3.257, 6.543], [-4.835, 8.426, 6.579], [1.661, 3.202, 6.553], [0.046, 5.872, 7.361], [-3.261, 2.631, 7.399], [0.013, 2.573, 7.414], [-0.024, 0.603, 7.486], [-6.439, 7.751, 7.482], [-3.231, 5.827, 7.529], [-6.519, 5.78, 7.623], [-3.235, 7.818, 7.581], [0.115, 5.2, 9.13], [-6.515, 10.432, 9.326], [-3.341, 3.17, 9.308], [-3.233, 5.177, 9.409], [0.051, 3.213, 9.316], [-6.349, 8.478, 9.35], [-6.563, 5.133, 9.549], [-3.196, 8.35, 9.522], [-1.701, 2.701, 10.111], [-7.95, 7.865, 10.15], [-1.452, 5.586, 10.224], [-4.864, 5.778, 10.29], [-1.564, 7.601, 10.372], [-8.283, 5.913, 10.41], [-4.85, 7.736, 10.429], [1.592, 5.872, 10.529], [-0.178, 5.007, 12.038], [-1.389, 3.177, 12.024], [0.014, 1.454, 12.058], [-4.914, 5.027, 12.208], [1.415, 3.149, 12.063], [-1.093, 7.22, 12.328], [-4.97, 7.93, 12.426], [-7.356, 4.714, 12.661], [-3.058, 7.139, 13.28], [-2.937, 3.125, 13.587], [-6.788, 8.111, 13.613], [2.084, 5.954, 14.576], [-8.358, 5.325, 14.785], [0.414, 4.088, 15.034], [-5.838, 4.258, 14.904], [-1.635, 5.41, 15.022], [-4.702, 8.308, 16.002], [-3.794, 4.974, 16.105], [0.278, 6.541, 16.186], [0.936, 2.039, 16.14], [-2.161, 7.478, 17.383], [-6.323, 6.06, 17.345], [2.594, 4.689, 17.363], [-1.406, 3.538, 17.48], [-3.831, 4.792, 18.581], [-4.668, 8.762, 18.496], [0.997, 2.129, 18.609], [0.25, 5.998, 18.592], [-1.828, 5.569, 19.797], [-5.875, 4.114, 19.744], [-6.649, 7.969, 19.714], [-1.031, 1.555, 19.783], [-3.422, 2.862, 20.957], [-4.25, 6.736, 20.979], [-8.344, 5.394, 20.982], [0.638, 4.17, 20.985], [-1.795, 5.49, 22.237], [-5.828, 4.071, 22.162], [-6.664, 8.026, 22.137], [-1.066, 1.646, 22.199], [0.218, 6.139, 23.487], [-3.838, 4.847, 23.414], [-4.642, 8.732, 23.35], [0.995, 2.194, 23.297], [-1.315, 3.646, 24.7], [-2.184, 7.438, 24.616], [-6.347, 6.015, 24.366], [2.648, 4.802, 24.323]]}}, {"contact_face": "(10-11)", "contact_strains_percent": [4.0, -3.5], "area_angstrom2": 67.7, "formula": "Er18Ga29O65Zn60", "electron_barrier_eV": -0.43, "hole_barrier_eV": 2.93, "interface_energy_J_per_m2": -1.47, "rough_electron_barriers_at_the_semiconductors_upper_and_lower_faces_from_the_field_in_its_middle_eV": [-0.63, -0.23], "k_mesh": [4, 4, 1], "largest_force_eV_per_angstrom": 0.101, "relaxation_settled": true, "thickest_mixed_layer_angstrom": 2.3, "contact_atoms": 47, "contact_atoms_over_3.6_angstrom_from_the_semiconductors": 28, "structure_from_the_learned_potential": {"lattice_angstrom": [[6.478, 5.226, 0.0], [-6.478, 5.226, 0.0], [-3.931, -1.862, 36.371]], "species": ["Er", "Er", "Er", "Ga", "Ga", "Ga", "Ga", "Ga", "Ga", "Ga", "Ga", "Er", "O", "Er", "Er", "Zn", "Zn", "Er", "O", "O", "O", "O", "O", "O", "O", "Zn", "O", "Zn", "Zn", "Zn", "O", "Zn", "Zn", "O", "Zn", "O", "O", "Zn", "O", "O", "O", "O", "Zn", "Zn", "Zn", "Zn", "Zn", "O", "Zn", "O", "Zn", "O", "Zn", "O", "Zn", "O", "Zn", "O", "Zn", "O", "Zn", "O", "Zn", "O", "Zn", "O", "Zn", "O", "Zn", "O", "Zn", "O", "Zn", "O", "Zn", "O", "Zn", "O", "Zn", "O", "Zn", "O", "Zn", "O", "Zn", "O", "Zn", "O", "Zn", "O", "Zn", "O", "Zn", "O", "Zn", "O", "Zn", "O", "Zn", "O", "Zn", "O", "Zn", "O", "Zn", "O", "Zn", "O", "Zn", "O", "Zn", "Zn", "Zn", "Zn", "O", "O", "O", "O", "Zn", "Zn", "Zn", "O", "O", "O", "Zn", "O", "Zn", "O", "O", "O", "Zn", "Zn", "O", "Zn", "O", "O", "O", "O", "Zn", "Zn", "Er", "Er", "Er", "Er", "Er", "Ga", "Ga", "Ga", "Ga", "Ga", "Ga", "Ga", "Ga", "Ga", "Ga", "Ga", "Ga", "Er", "Er", "Er", "Ga", "Ga", "Ga", "Er", "Er", "Er", "Ga", "Ga", "Ga", "Ga", "Ga", "Ga"], "cartesian_positions_angstrom": [[-2.625, 4.934, -15.588], [1.776, 5.067, -15.296], [-0.268, 10.208, -15.519], [-2.545, 8.063, -14.978], [1.794, 8.226, -14.877], [-0.411, 2.981, -14.682], [4.125, 4.933, -13.592], [-0.414, 5.242, -13.301], [-4.649, 4.837, -13.101], [-2.616, 6.253, -13.094], [-0.433, 0.892, -12.741], [1.741, 2.742, -12.572], [2.425, 4.833, -12.806], [-0.37, 8.129, -12.1], [1.78, 5.533, -10.75], [5.012, 6.162, -10.544], [-5.014, 5.132, -10.535], [-1.734, 5.214, -10.478], [1.399, 7.859, -10.509], [-1.534, 7.752, -10.332], [1.681, 3.277, -10.433], [-1.643, 3.08, -10.151], [-3.488, 5.714, -9.352], [3.416, 5.872, -9.41], [0.088, 0.638, -9.343], [-3.26, 7.768, -9.394], [0.071, 5.6, -9.327], [3.094, 7.904, -9.324], [0.142, 2.681, -9.308], [-0.02, 7.644, -9.1], [3.244, 3.205, -7.566], [3.281, 5.197, -7.521], [0.004, 10.463, -7.482], [-3.284, 3.216, -7.478], [-3.289, 5.196, -7.415], [0.025, 3.184, -7.447], [0.005, 8.459, -7.408], [0.018, 5.141, -7.373], [-1.632, 5.839, -6.576], [1.662, 5.821, -6.573], [4.856, 5.829, -6.558], [-4.874, 5.844, -6.515], [-1.633, 2.58, -6.546], [1.657, 2.588, -6.513], [-1.657, 7.826, -6.512], [1.625, 7.795, -6.47], [1.627, 5.228, -4.649], [1.624, 3.252, -4.684], [-1.622, 5.224, -4.65], [-1.621, 3.246, -4.703], [4.859, 5.235, -4.658], [-1.625, 8.474, -4.686], [-4.863, 5.228, -4.634], [1.62, 8.476, -4.661], [0.0, 2.62, -3.74], [0.0, 0.64, -3.74], [-3.239, 2.62, -3.74], [3.239, 5.866, -3.74], [3.239, 2.62, -3.74], [-3.239, 5.866, -3.74], [0.0, 7.846, -3.74], [0.0, 5.866, -3.74], [3.239, 5.233, -1.87], [3.239, 3.253, -1.87], [0.0, 5.233, -1.87], [0.0, 3.253, -1.87], [0.0, 0.008, -1.87], [0.0, 8.479, -1.87], [-3.239, 5.233, -1.87], [-3.239, 3.253, -1.87], [1.619, 2.62, -0.935], [-4.858, 5.866, -0.935], [-1.619, 2.62, -0.935], [4.858, 5.866, -0.935], [-1.619, 7.846, -0.935], [-1.619, 5.866, -0.935], [1.619, 7.846, -0.935], [1.619, 5.866, -0.935], [4.858, 5.233, 0.935], [-1.619, 8.479, 0.935], [1.619, 5.233, 0.935], [1.619, 3.253, 0.935], [-4.858, 5.233, 0.935], [1.619, 8.479, 0.935], [-1.619, 5.233, 0.935], [-1.619, 3.253, 0.935], [3.239, 2.62, 1.87], [-3.239, 5.866, 1.87], [0.0, 2.62, 1.87], [0.0, 0.64, 1.87], [0.0, 7.846, 1.87], [0.0, 5.866, 1.87], [-3.239, 2.62, 1.87], [3.239, 5.866, 1.87], [0.0, 0.008, 3.74], [0.0, 8.479, 3.74], [3.239, 5.233, 3.74], [3.239, 3.253, 3.74], [-3.239, 5.233, 3.74], [-3.239, 3.253, 3.74], [0.0, 5.233, 3.74], [0.0, 3.253, 3.74], [-1.613, 7.842, 4.632], [-1.623, 5.86, 4.685], [1.622, 2.605, 4.628], [-4.86, 5.854, 4.72], [1.614, 7.842, 4.632], [1.623, 5.861, 4.684], [-1.622, 2.605, 4.628], [4.86, 5.854, 4.719], [1.631, 5.197, 6.499], [-1.632, 5.197, 6.5], [4.864, 5.2, 6.557], [-4.862, 5.201, 6.557], [-1.589, 8.455, 6.523], [1.593, 8.456, 6.523], [-1.62, 3.216, 6.546], [1.622, 3.216, 6.547], [0.0, 2.491, 7.362], [3.204, 7.815, 7.381], [-3.202, 7.815, 7.381], [-0.0, 5.862, 7.44], [3.219, 5.835, 7.518], [-3.219, 5.835, 7.522], [0.002, 7.865, 7.488], [0.001, 0.532, 7.597], [0.0, 5.087, 9.149], [-3.456, 3.231, 9.253], [3.46, 3.233, 9.253], [0.003, 3.014, 9.284], [-3.218, 5.249, 9.352], [3.218, 5.251, 9.348], [0.005, 8.439, 9.422], [0.006, 0.027, 9.493], [1.492, 5.177, 10.48], [-1.488, 5.171, 10.485], [-4.748, 5.816, 10.485], [4.755, 5.815, 10.475], [1.546, 7.946, 10.484], [-1.538, 7.947, 10.48], [1.777, 2.866, 10.534], [-1.77, 2.865, 10.533], [0.002, 5.497, 12.217], [-4.42, 5.443, 12.658], [4.432, 5.434, 12.642], [2.196, 7.615, 12.829], [-2.177, 7.609, 12.826], [-0.004, 2.419, 12.94], [2.165, 3.439, 13.724], [-2.16, 3.428, 13.769], [0.018, 8.661, 13.759], [2.157, 5.779, 14.839], [-2.135, 5.778, 14.868], [-0.002, 0.522, 15.056], [4.304, 6.772, 15.863], [-4.302, 6.799, 15.782], [0.016, 6.786, 15.787], [-0.004, 3.75, 15.801], [4.324, 3.711, 15.76], [-4.294, 3.728, 15.823], [2.155, 2.924, 17.913], [0.02, 8.169, 17.895], [-2.142, 2.88, 18.024], [-2.146, 6.049, 18.271], [2.095, 6.036, 18.193], [0.072, 0.814, 18.226], [4.32, 3.943, 18.658], [-4.281, 3.949, 18.764], [0.001, 4.005, 18.734], [-4.28, 5.21, 20.933], [0.026, 5.206, 20.992], [4.251, 5.64, 20.387]]}, "structure_relaxed_in_r2scan": {"lattice_angstrom": [[6.478, 5.226, 0.0], [-6.478, 5.226, 0.0], [-3.938, -1.755, 36.237]], "species": ["Er", "Er", "Er", "Ga", "Ga", "Ga", "Ga", "Ga", "Ga", "Ga", "Ga", "Er", "O", "Er", "Er", "Zn", "Zn", "Er", "O", "O", "O", "O", "O", "O", "O", "Zn", "O", "Zn", "Zn", "Zn", "O", "Zn", "Zn", "O", "Zn", "O", "O", "Zn", "O", "O", "O", "O", "Zn", "Zn", "Zn", "Zn", "Zn", "O", "Zn", "O", "Zn", "O", "Zn", "O", "Zn", "O", "Zn", "O", "Zn", "O", "Zn", "O", "Zn", "O", "Zn", "O", "Zn", "O", "Zn", "O", "Zn", "O", "Zn", "O", "Zn", "O", "Zn", "O", "Zn", "O", "Zn", "O", "Zn", "O", "Zn", "O", "Zn", "O", "Zn", "O", "Zn", "O", "Zn", "O", "Zn", "O", "Zn", "O", "Zn", "O", "Zn", "O", "Zn", "O", "Zn", "O", "Zn", "O", "Zn", "O", "Zn", "Zn", "Zn", "Zn", "O", "O", "O", "O", "Zn", "Zn", "Zn", "O", "O", "O", "Zn", "O", "Zn", "O", "O", "O", "Zn", "Zn", "O", "Zn", "O", "O", "O", "O", "Zn", "Zn", "Er", "Er", "Er", "Er", "Er", "Ga", "Ga", "Ga", "Ga", "Ga", "Ga", "Ga", "Ga", "Ga", "Ga", "Ga", "Ga", "Er", "Er", "Er", "Ga", "Ga", "Ga", "Er", "Er", "Er", "Ga", "Ga", "Ga", "Ga", "Ga", "Ga"], "cartesian_positions_angstrom": [[-2.583, 4.917, -15.504], [1.762, 5.054, -15.214], [-0.29, 10.181, -15.476], [-2.542, 8.093, -14.96], [1.795, 8.237, -14.843], [-0.406, 2.969, -14.628], [4.117, 4.946, -13.554], [-0.449, 5.279, -13.273], [-4.647, 4.847, -13.062], [-2.652, 6.323, -13.057], [-0.417, 0.914, -12.752], [1.724, 2.779, -12.522], [2.402, 4.831, -12.788], [-0.343, 8.137, -12.071], [1.768, 5.552, -10.758], [5.017, 6.196, -10.564], [-5.003, 5.178, -10.554], [-1.733, 5.235, -10.514], [1.395, 7.826, -10.511], [-1.508, 7.763, -10.338], [1.682, 3.318, -10.422], [-1.645, 3.126, -10.147], [-3.455, 5.732, -9.352], [3.402, 5.888, -9.435], [0.099, 0.68, -9.345], [-3.246, 7.777, -9.427], [0.056, 5.582, -9.342], [3.095, 7.915, -9.357], [0.134, 2.714, -9.314], [-0.006, 7.624, -9.102], [3.241, 3.211, -7.58], [3.284, 5.202, -7.557], [0.008, 10.469, -7.512], [-3.287, 3.221, -7.492], [-3.287, 5.202, -7.443], [0.025, 3.192, -7.436], [0.006, 8.463, -7.415], [0.019, 5.148, -7.395], [-1.63, 5.845, -6.578], [1.666, 5.826, -6.578], [4.856, 5.83, -6.566], [-4.871, 5.846, -6.516], [-1.639, 2.581, -6.561], [1.66, 2.59, -6.524], [-1.66, 7.833, -6.527], [1.628, 7.802, -6.48], [1.628, 5.229, -4.666], [1.626, 3.253, -4.682], [-1.622, 5.225, -4.666], [-1.623, 3.244, -4.703], [4.859, 5.236, -4.673], [-1.625, 8.475, -4.686], [-4.862, 5.228, -4.646], [1.62, 8.474, -4.658], [0.0, 2.62, -3.74], [0.0, 0.64, -3.74], [-3.239, 2.62, -3.74], [3.239, 5.866, -3.74], [3.239, 2.62, -3.74], [-3.239, 5.866, -3.74], [0.0, 7.846, -3.74], [0.0, 5.866, -3.74], [3.239, 5.233, -1.87], [3.239, 3.253, -1.87], [0.0, 5.233, -1.87], [0.0, 3.253, -1.87], [0.0, 0.008, -1.87], [0.0, 8.479, -1.87], [-3.239, 5.233, -1.87], [-3.239, 3.253, -1.87], [1.619, 2.62, -0.935], [-4.858, 5.866, -0.935], [-1.619, 2.62, -0.935], [4.858, 5.866, -0.935], [-1.619, 7.846, -0.935], [-1.619, 5.866, -0.935], [1.619, 7.846, -0.935], [1.619, 5.866, -0.935], [4.858, 5.233, 0.935], [-1.619, 8.479, 0.935], [1.619, 5.233, 0.935], [1.619, 3.253, 0.935], [-4.858, 5.233, 0.935], [1.619, 8.479, 0.935], [-1.619, 5.233, 0.935], [-1.619, 3.253, 0.935], [3.239, 2.62, 1.87], [-3.239, 5.866, 1.87], [0.0, 2.62, 1.87], [0.0, 0.64, 1.87], [0.0, 7.846, 1.87], [0.0, 5.866, 1.87], [-3.239, 2.62, 1.87], [3.239, 5.866, 1.87], [0.0, 0.008, 3.74], [0.0, 8.479, 3.74], [3.239, 5.233, 3.74], [3.239, 3.253, 3.74], [-3.239, 5.233, 3.74], [-3.239, 3.253, 3.74], [0.0, 5.233, 3.74], [0.0, 3.253, 3.74], [-1.612, 7.842, 4.648], [-1.623, 5.86, 4.682], [1.622, 2.605, 4.643], [-4.86, 5.852, 4.717], [1.612, 7.842, 4.648], [1.623, 5.86, 4.682], [-1.622, 2.605, 4.643], [4.859, 5.852, 4.718], [1.636, 5.201, 6.512], [-1.634, 5.201, 6.512], [4.86, 5.195, 6.57], [-4.859, 5.195, 6.569], [-1.585, 8.451, 6.532], [1.587, 8.451, 6.53], [-1.622, 3.217, 6.549], [1.622, 3.217, 6.549], [-0.0, 2.48, 7.364], [3.202, 7.812, 7.402], [-3.201, 7.814, 7.401], [0.001, 5.862, 7.451], [3.224, 5.834, 7.543], [-3.224, 5.836, 7.54], [0.002, 7.865, 7.529], [0.001, 0.521, 7.605], [0.005, 5.046, 9.143], [-3.433, 3.241, 9.26], [3.432, 3.24, 9.262], [-0.001, 2.971, 9.284], [-3.212, 5.247, 9.38], [3.211, 5.246, 9.385], [0.005, 8.46, 9.452], [0.002, 0.032, 9.513], [1.47, 5.136, 10.483], [-1.469, 5.142, 10.467], [-4.75, 5.828, 10.511], [4.753, 5.831, 10.509], [1.567, 7.989, 10.522], [-1.561, 7.982, 10.512], [1.758, 2.858, 10.534], [-1.763, 2.864, 10.536], [-0.01, 5.469, 12.173], [-4.451, 5.446, 12.65], [4.49, 5.442, 12.647], [2.227, 7.586, 12.845], [-2.21, 7.596, 12.835], [-0.003, 2.49, 12.914], [2.159, 3.423, 13.72], [-2.157, 3.446, 13.732], [0.019, 8.652, 13.711], [2.164, 5.694, 14.933], [-2.134, 5.709, 14.955], [0.002, 0.456, 15.111], [4.309, 6.759, 15.865], [-4.3, 6.771, 15.797], [0.02, 6.78, 15.744], [0.001, 3.713, 15.789], [4.328, 3.678, 15.743], [-4.296, 3.694, 15.799], [2.142, 2.937, 17.886], [0.023, 8.177, 17.859], [-2.14, 2.924, 17.992], [-2.163, 6.081, 18.211], [2.095, 6.062, 18.129], [0.055, 0.825, 18.165], [4.325, 3.936, 18.651], [-4.298, 3.988, 18.718], [-0.002, 4.05, 18.684], [-4.279, 5.309, 20.858], [0.013, 5.292, 20.914], [4.252, 5.716, 20.312]]}}, {"contact_face": "(10-11)", "contact_strains_percent": [6.9, -6.1], "area_angstrom2": 67.7, "formula": "Er20Ga29O63Zn59", "electron_barrier_eV": -0.24, "hole_barrier_eV": 2.74, "interface_energy_J_per_m2": -1.42, "k_mesh": [4, 2, 1], "largest_force_eV_per_angstrom": 0.046, "relaxation_settled": true, "thickest_mixed_layer_angstrom": 2.0, "contact_atoms": 49, "contact_atoms_over_3.6_angstrom_from_the_semiconductors": 29, "structure_from_the_learned_potential": {"lattice_angstrom": [[3.239, 5.226, 0.0], [-9.716, 5.226, 0.0], [-3.619, -0.045, 37.275]], "species": ["Er", "Er", "Er", "Ga", "Ga", "Ga", "Zn", "Ga", "Ga", "Er", "Er", "Er", "Er", "O", "O", "O", "O", "O", "O", "Zn", "O", "Zn", "Zn", "Zn", "Zn", "Zn", "O", "O", "Zn", "O", "O", "Zn", "O", "O", "O", "O", "Zn", "Zn", "Zn", "Zn", "Zn", "O", "Zn", "O", "Zn", "O", "Zn", "O", "Zn", "O", "Zn", "O", "Zn", "O", "Zn", "O", "Zn", "O", "Zn", "O", "Zn", "O", "Zn", "O", "Zn", "O", "Zn", "O", "Zn", "O", "Zn", "O", "Zn", "O", "Zn", "O", "Zn", "O", "Zn", "O", "Zn", "O", "Zn", "O", "Zn", "O", "Zn", "O", "Zn", "O", "Zn", "O", "Zn", "O", "Zn", "O", "Zn", "O", "Zn", "O", "Zn", "O", "Zn", "O", "Zn", "Zn", "Zn", "O", "Zn", "O", "O", "O", "Zn", "O", "O", "O", "Zn", "O", "Zn", "Zn", "Zn", "O", "Zn", "Zn", "Zn", "O", "O", "O", "O", "O", "Er", "Zn", "Zn", "O", "Er", "Er", "Er", "O", "Ga", "Ga", "Ga", "Ga", "Ga", "Ga", "Er", "Er", "Er", "Ga", "Ga", "Ga", "Ga", "Ga", "Ga", "Er", "Er", "Er", "Ga", "Ga", "Ga", "Ga", "Ga", "Ga", "Er", "Er", "Er", "Ga", "Ga", "Ga", "Ga", "Ga", "Ga"], "cartesian_positions_angstrom": [[0.67, 2.915, -14.281], [-1.587, 6.278, -14.335], [-6.971, 4.444, -14.016], [1.16, 6.01, -13.417], [-4.057, 4.363, -13.388], [-6.343, 7.611, -13.25], [-3.894, 6.726, -12.528], [-1.028, 2.782, -12.105], [-4.831, 8.612, -11.327], [-8.052, 6.354, -10.897], [1.802, 4.863, -10.756], [-5.108, 4.588, -10.503], [-1.698, 5.586, -10.625], [-1.715, 3.308, -10.305], [1.642, 2.997, -9.825], [-1.667, 7.752, -9.999], [-0.043, 0.704, -9.475], [-6.506, 5.843, -9.407], [0.181, 5.645, -9.474], [-6.109, 7.898, -9.253], [-3.446, 5.521, -9.349], [-3.602, 7.58, -9.296], [-0.203, 2.667, -9.146], [-3.106, 2.424, -9.208], [-6.452, 10.457, -7.53], [-6.516, 5.182, -7.498], [-6.425, 8.483, -7.432], [-3.265, 8.408, -7.521], [0.023, 5.201, -7.451], [-3.214, 3.133, -7.424], [-0.037, 3.241, -7.347], [-3.264, 5.11, -7.396], [-1.628, 5.817, -6.594], [-8.1, 5.862, -6.584], [1.647, 5.817, -6.573], [-4.89, 5.806, -6.56], [-8.057, 7.842, -6.537], [-1.664, 7.799, -6.542], [-4.843, 7.792, -6.473], [-1.623, 2.553, -6.41], [-1.618, 5.251, -4.656], [-1.623, 3.276, -4.631], [1.624, 5.212, -4.646], [1.622, 3.24, -4.684], [-4.865, 5.212, -4.641], [-4.86, 3.231, -4.705], [-8.098, 5.247, -4.671], [-4.853, 8.489, -4.669], [-3.239, 2.62, -3.74], [0.0, 5.866, -3.74], [0.0, 2.62, -3.74], [0.0, 0.64, -3.74], [-3.239, 7.846, -3.74], [-3.239, 5.866, -3.74], [-6.478, 7.846, -3.74], [-6.478, 5.866, -3.74], [0.0, 5.233, -1.87], [0.0, 3.253, -1.87], [0.0, 0.008, -1.87], [-6.478, 8.479, -1.87], [-3.239, 5.233, -1.87], [-3.239, 3.253, -1.87], [-6.478, 5.233, -1.87], [-3.239, 8.479, -1.87], [-1.619, 2.62, -0.935], [1.619, 5.866, -0.935], [1.619, 2.62, -0.935], [-8.097, 5.866, -0.935], [-4.858, 2.62, -0.935], [-1.619, 5.866, -0.935], [-4.858, 7.846, -0.935], [-4.858, 5.866, -0.935], [1.619, 5.233, 0.935], [1.619, 3.253, 0.935], [-8.097, 5.233, 0.935], [-4.858, 8.479, 0.935], [-1.619, 5.233, 0.935], [-1.619, 3.253, 0.935], [-4.858, 5.233, 0.935], [-4.858, 3.253, 0.935], [0.0, 2.62, 1.87], [0.0, 0.64, 1.87], [-6.478, 7.846, 1.87], [-6.478, 5.866, 1.87], [-3.239, 2.62, 1.87], [0.0, 5.866, 1.87], [-3.239, 7.846, 1.87], [-3.239, 5.866, 1.87], [0.0, 0.008, 3.74], [-6.478, 8.479, 3.74], [-6.478, 5.233, 3.74], [-3.239, 8.479, 3.74], [0.0, 5.233, 3.74], [0.0, 3.253, 3.74], [-3.239, 5.233, 3.74], [-3.239, 3.253, 3.74], [1.617, 2.64, 4.67], [-8.094, 5.885, 4.67], [-4.854, 7.832, 4.623], [-4.86, 5.854, 4.671], [-1.624, 2.606, 4.657], [1.619, 5.851, 4.711], [-4.858, 2.621, 4.652], [-1.619, 5.866, 4.665], [-1.605, 5.206, 6.478], [-4.868, 5.16, 6.482], [-8.076, 5.222, 6.498], [-4.818, 8.473, 6.492], [1.639, 5.24, 6.578], [-1.663, 3.226, 6.574], [-4.865, 3.19, 6.566], [1.622, 3.25, 6.592], [-6.422, 7.82, 7.385], [-3.269, 5.801, 7.426], [0.047, 0.671, 7.464], [-6.447, 5.84, 7.466], [-0.028, 2.64, 7.46], [-0.022, 5.805, 7.509], [-3.266, 7.792, 7.46], [-3.269, 2.564, 7.508], [-2.826, 5.116, 9.154], [-6.181, 8.559, 9.2], [-6.326, 5.127, 9.248], [-9.43, 5.344, 9.305], [-0.329, 5.252, 9.394], [-3.236, 8.379, 9.363], [-0.189, 3.136, 9.44], [-3.317, 3.162, 9.483], [1.598, 5.426, 10.133], [-7.888, 6.083, 10.285], [1.771, 3.185, 10.396], [-1.733, 7.454, 10.339], [-4.805, 7.834, 10.467], [-5.04, 5.731, 10.641], [-1.734, 2.298, 10.786], [-3.391, 5.279, 12.025], [-6.899, 5.548, 12.182], [-2.14, 3.625, 12.449], [-5.569, 8.51, 12.776], [-2.392, 7.917, 12.726], [0.791, 2.832, 13.157], [0.746, 5.528, 13.989], [-4.688, 4.206, 14.49], [-6.93, 7.421, 14.583], [-1.884, 3.358, 14.572], [-9.462, 5.39, 14.974], [-4.109, 7.236, 15.11], [-1.194, 6.78, 14.911], [-6.497, 5.278, 15.63], [1.07, 3.616, 15.608], [-0.357, 2.294, 17.068], [-2.361, 5.841, 16.98], [-4.639, 9.32, 17.225], [0.55, 5.706, 17.656], [-4.826, 3.916, 17.657], [-7.013, 7.475, 17.731], [-1.816, 3.821, 18.209], [-3.915, 7.228, 18.238], [-9.33, 5.612, 18.361], [2.145, 4.377, 19.816], [-3.195, 2.596, 19.815], [-5.375, 6.096, 19.822], [-0.185, 2.592, 20.438], [-2.318, 5.97, 20.507], [-4.483, 9.387, 20.464], [0.718, 5.822, 21.087], [-4.711, 4.062, 20.956], [-6.876, 7.609, 20.991], [-8.375, 6.319, 22.425], [-0.627, 4.665, 22.804], [-2.804, 8.167, 22.7]]}, "structure_relaxed_in_r2scan": {"lattice_angstrom": [[3.239, 5.226, 0.0], [-9.716, 5.226, 0.0], [-3.706, -0.146, 36.995]], "species": ["Er", "Er", "Er", "Ga", "Ga", "Ga", "Zn", "Ga", "Ga", "Er", "Er", "Er", "Er", "O", "O", "O", "O", "O", "O", "Zn", "O", "Zn", "Zn", "Zn", "Zn", "Zn", "O", "O", "Zn", "O", "O", "Zn", "O", "O", "O", "O", "Zn", "Zn", "Zn", "Zn", "Zn", "O", "Zn", "O", "Zn", "O", "Zn", "O", "Zn", "O", "Zn", "O", "Zn", "O", "Zn", "O", "Zn", "O", "Zn", "O", "Zn", "O", "Zn", "O", "Zn", "O", "Zn", "O", "Zn", "O", "Zn", "O", "Zn", "O", "Zn", "O", "Zn", "O", "Zn", "O", "Zn", "O", "Zn", "O", "Zn", "O", "Zn", "O", "Zn", "O", "Zn", "O", "Zn", "O", "Zn", "O", "Zn", "O", "Zn", "O", "Zn", "O", "Zn", "O", "Zn", "Zn", "Zn", "O", "Zn", "O", "O", "O", "Zn", "O", "O", "O", "Zn", "O", "Zn", "Zn", "Zn", "O", "Zn", "Zn", "Zn", "O", "O", "O", "O", "O", "Er", "Zn", "Zn", "O", "Er", "Er", "Er", "O", "Ga", "Ga", "Ga", "Ga", "Ga", "Ga", "Er", "Er", "Er", "Ga", "Ga", "Ga", "Ga", "Ga", "Ga", "Er", "Er", "Er", "Ga", "Ga", "Ga", "Ga", "Ga", "Ga", "Er", "Er", "Er", "Ga", "Ga", "Ga", "Ga", "Ga", "Ga"], "cartesian_positions_angstrom": [[0.678, 2.914, -14.196], [-1.609, 6.241, -14.218], [-6.995, 4.488, -13.939], [1.075, 6.0, -13.316], [-4.138, 4.399, -13.37], [-6.373, 7.581, -13.134], [-3.855, 6.815, -12.467], [-0.982, 2.744, -12.031], [-4.884, 8.73, -11.303], [-8.074, 6.382, -10.802], [1.828, 4.863, -10.726], [-5.106, 4.622, -10.527], [-1.677, 5.615, -10.617], [-1.702, 3.375, -10.268], [1.637, 3.028, -9.751], [-1.652, 7.792, -10.006], [-0.069, 0.748, -9.436], [-6.483, 5.865, -9.405], [0.185, 5.664, -9.458], [-6.097, 7.937, -9.251], [-3.432, 5.531, -9.381], [-3.607, 7.602, -9.385], [-0.214, 2.726, -9.133], [-3.095, 2.45, -9.241], [-6.45, 10.474, -7.542], [-6.514, 5.181, -7.532], [-6.416, 8.505, -7.406], [-3.264, 8.41, -7.548], [0.028, 5.224, -7.472], [-3.214, 3.138, -7.427], [-0.043, 3.265, -7.314], [-3.266, 5.118, -7.442], [-1.635, 5.822, -6.599], [-8.088, 5.87, -6.583], [1.647, 5.829, -6.557], [-4.886, 5.806, -6.564], [-8.052, 7.85, -6.55], [-1.67, 7.808, -6.57], [-4.826, 7.797, -6.492], [-1.633, 2.568, -6.412], [-1.618, 5.257, -4.679], [-1.625, 3.281, -4.615], [1.625, 5.208, -4.661], [1.622, 3.238, -4.672], [-4.864, 5.212, -4.665], [-4.861, 3.227, -4.703], [-8.098, 5.244, -4.691], [-4.851, 8.485, -4.664], [-3.239, 2.62, -3.74], [0.0, 5.866, -3.74], [0.0, 2.62, -3.74], [0.0, 0.64, -3.74], [-3.239, 7.846, -3.74], [-3.239, 5.866, -3.74], [-6.478, 7.846, -3.74], [-6.478, 5.866, -3.74], [0.0, 5.233, -1.87], [0.0, 3.253, -1.87], [0.0, 0.008, -1.87], [-6.478, 8.479, -1.87], [-3.239, 5.233, -1.87], [-3.239, 3.253, -1.87], [-6.478, 5.233, -1.87], [-3.239, 8.479, -1.87], [-1.619, 2.62, -0.935], [1.619, 5.866, -0.935], [1.619, 2.62, -0.935], [-8.097, 5.866, -0.935], [-4.858, 2.62, -0.935], [-1.619, 5.866, -0.935], [-4.858, 7.846, -0.935], [-4.858, 5.866, -0.935], [1.619, 5.233, 0.935], [1.619, 3.253, 0.935], [-8.097, 5.233, 0.935], [-4.858, 8.479, 0.935], [-1.619, 5.233, 0.935], [-1.619, 3.253, 0.935], [-4.858, 5.233, 0.935], [-4.858, 3.253, 0.935], [0.0, 2.62, 1.87], [0.0, 0.64, 1.87], [-6.478, 7.846, 1.87], [-6.478, 5.866, 1.87], [-3.239, 2.62, 1.87], [0.0, 5.866, 1.87], [-3.239, 7.846, 1.87], [-3.239, 5.866, 1.87], [0.0, 0.008, 3.74], [-6.478, 8.479, 3.74], [-6.478, 5.233, 3.74], [-3.239, 8.479, 3.74], [0.0, 5.233, 3.74], [0.0, 3.253, 3.74], [-3.239, 5.233, 3.74], [-3.239, 3.253, 3.74], [1.616, 2.639, 4.689], [-8.092, 5.882, 4.669], [-4.855, 7.831, 4.645], [-4.857, 5.85, 4.673], [-1.622, 2.61, 4.686], [1.621, 5.854, 4.705], [-4.857, 2.618, 4.674], [-1.62, 5.862, 4.672], [-1.606, 5.213, 6.51], [-4.85, 5.158, 6.505], [-8.069, 5.23, 6.519], [-4.813, 8.478, 6.499], [1.656, 5.249, 6.595], [-1.654, 3.227, 6.588], [-4.852, 3.186, 6.577], [1.622, 3.26, 6.586], [-6.424, 7.845, 7.427], [-3.261, 5.792, 7.475], [0.06, 0.691, 7.473], [-6.43, 5.86, 7.458], [-0.014, 2.662, 7.51], [-0.005, 5.807, 7.506], [-3.262, 7.785, 7.489], [-3.256, 2.563, 7.557], [-2.806, 5.089, 9.223], [-6.224, 8.624, 9.207], [-6.316, 5.164, 9.255], [-9.418, 5.399, 9.342], [-0.306, 5.268, 9.409], [-3.239, 8.422, 9.346], [-0.134, 3.158, 9.476], [-3.271, 3.107, 9.512], [1.601, 5.49, 10.165], [-7.836, 6.154, 10.252], [1.784, 3.26, 10.478], [-1.745, 7.573, 10.416], [-4.82, 7.886, 10.466], [-4.978, 5.736, 10.624], [-1.661, 2.352, 10.847], [-3.375, 5.355, 12.069], [-6.829, 5.627, 12.127], [-2.235, 3.655, 12.442], [-5.368, 8.532, 12.776], [-2.57, 8.025, 12.759], [0.686, 2.684, 13.12], [0.79, 5.652, 14.085], [-4.659, 4.231, 14.478], [-6.912, 7.469, 14.476], [-1.875, 3.44, 14.528], [-9.416, 5.388, 14.93], [-4.149, 7.188, 15.163], [-1.27, 6.827, 14.812], [-6.498, 5.327, 15.594], [1.066, 3.634, 15.497], [-0.316, 2.307, 16.993], [-2.255, 5.954, 17.032], [-4.623, 9.338, 17.182], [0.582, 5.684, 17.556], [-4.844, 3.899, 17.564], [-7.018, 7.48, 17.637], [-1.845, 3.8, 18.086], [-3.975, 7.207, 18.188], [-9.386, 5.589, 18.278], [2.109, 4.319, 19.709], [-3.218, 2.576, 19.702], [-5.442, 6.058, 19.728], [-0.261, 2.579, 20.324], [-2.412, 5.901, 20.402], [-4.562, 9.305, 20.378], [0.565, 5.719, 20.903], [-4.844, 3.961, 20.77], [-6.958, 7.547, 20.889], [-8.512, 6.227, 22.215], [-0.723, 4.581, 22.688], [-2.815, 8.138, 22.664]]}}], "notes_on_the_results": {"notes": ["in cells 1, 2 and 3 one or more of the contact's atoms have at least four O neighbours, as in their oxide, which the mixed layer's thickness can miss; the barrier is that of this reacted interface", "at electron barriers under 0.37 eV the Fermi level is inside r²SCAN's own conduction band, whose electrons may hold the barrier up", "in all of its cells the two crystals have mixed, so the interface isn't abrupt: the barrier there is that of the mixed layer found, and not of the contact's own crystal and face, and the interface energy includes the heat of that reaction, as far as this thin cell and short search let it go", "the search could add or remove atoms at the chemical potentials given, as if from a reservoir, and the interface energy includes what that gained; had the two crystals been their only source, with pure elements left over, the same cells would give 0.00 J/m², or less if those elements reacted in turn", "the bulk lattices, and any relaxation that isn't's, with its printed forces, are from older builds, which hold a lanthanide's 4f shell in the core by other PAW files: pslibrary's, with an added f projector"]}, "run_times": ["structure search with the learned potential PET-MAD, 3 runs (171 to 198 atoms): 739 to 767 s each on 16 vCPUs (AMD EPYC).", "r²SCAN relaxation in our DFT code, 3 runs (171 to 198 atoms): 114 to 456 s each on 16 vCPUs (Intel Xeon).", "r²SCAN single point of a contact's cell in our DFT code, 3 runs (171 to 198 atoms): 50 to 107 s each on 32 vCPUs (AMD EPYC, Intel Xeon).", "r²SCAN single point of the bulk semiconductor in our DFT code (4 atoms): 3 s on 16 vCPUs (AMD EPYC).", "r²SCAN single points of the bulk references in our DFT code, 6 runs (2 to 4 atoms): 3 to 8 s each on 8 vCPUs (AMD EPYC, Intel Xeon)."]}